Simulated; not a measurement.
{"formula": "Be3Mn4Si3O12S", "space_group": "P-43n", "property": "the elastic constants, and the bulk, shear and Young's moduli, in a hybrid", "method": {"name": "small strains in a hybrid, starting from the crystal as relaxed in HSEsol", "program": "dft", "run_in": "HSEsol", "as_run": ["The DFT code strained the relaxed crystal in HSEsol. Its stresses aren't corrected for its coarse k-mesh, since we make no such correction for a magnetic insulator."], "in_general": "The crystal is strained slightly along each independent direction, in the hybrid that relaxed it and its own magnetic order. Each cell's atoms are relaxed on a coarse k-mesh, and r²SCAN's change of stress on a fine one corrects for that, except in a magnetic or correlated insulator, or where a strain nearly closes r²SCAN's gap. The moduli are Hill's means at 0 K. The DFT code relaxes the crystal and each strained cell's atoms, and gives the stresses. Our own scripts combine them and fit the constants."}, "notes": ["The DFT code strained the relaxed crystal in HSEsol. Its stresses aren't corrected for its coarse k-mesh, since we make no such correction for a magnetic insulator."], "structure": {"cell": {"a": 8.221}, "sites": [["Be", "6c", 0.25, 0.5, 0], ["Mn", "8e", 0.1698, 0.1698, 0.1698], ["Si", "6d", 0.25, 0, 0.5], ["O", "24i", 0.0849, 0.3593, 0.6408], ["S", "2a", 0, 0, 0]], "relaxed_in": "HSEsol", "starting_structure": "a calculated one from the Materials Project"}, "values": {"bulk_modulus_in_GPa": 127, "shear_modulus_in_GPa": 48, "Young's_modulus_in_GPa": 128}, "notes_on_the_results": {"notes": ["Elastic constants in GPa (atoms relaxed under strains of about 1%, averaged over magnetic domains): C₁₁ = 178, C₁₂ = 102, C₄₄ = 56.0.", "A polycrystal, by Hill's mean: bulk modulus 127 GPa, shear modulus 48.1 GPa, Young's modulus 128 GPa, Poisson's ratio 0.33."]}, "run_times": {"this_calculation": ["HSEsol relaxation in a fixed cell for the elastic constants, 5 runs (46 atoms, 8 k-points, spin-polarised): from 17 min (3 steps) to 67 min (9 steps) on 16 vCPUs (Intel Xeon), summing to 3.7 h."]}}